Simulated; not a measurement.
{"formula": "Li4RuO5", "space_group": "C2/c", "property": "Bader charges", "method": {"name": "r²SCAN, with Bader's analysis of the density", "program": "our DFT code", "known_error": "In our tests on over 100 crystals, our DFT code's and VASP's mean charges of an element differed by 0.01 e in the median, and by about 0.3 e at most, in perchlorates, where our DFT code's match a calculation with all the electrons."}, "notes": ["Sites are numbered by element in the order of the structure's list, and are given only where an element's atoms differ by 0.05 e or more.", "A Bader charge is not an oxidation state: in a salt it's usually smaller, and in an alloy it also counts how the atoms share the space.", "Our own script averages the atoms' charges, and gives any maximum of the density on a bond between two like atoms of a non-metal or metalloid to those atoms.", "The remaining notes are on the crystal's structure and ground state.", "r²SCAN can choose the wrong magnetic order, or give one to a crystal that really has none."], "caution": "The crystal's structure or ground state is in some doubt; see the notes after the results.", "values": {"mean_charges_e": {"Li": 0.9, "Ru": 2.18, "O": -1.15}, "charges_of_unlike_sites_e": {"O1": -1.09, "O2": -1.07, "O3": -1.28}, "mean_basin_volumes_Å3": {"Li": 2.9, "Ru": 10.9, "O": 15.6}}, "structure": {"cell": {"a": 8.869, "b": 5.852, "c": 7.861, "beta": 98.78}, "sites": [["Li", "8f", 0.1156, 0.1696, 0.4458], ["Li", "8f", 0.2002, 0.3355, 0.1522], ["Ru", "4e", 0, 0.6676, 0.25], ["O", "4e", 0, 0.3596, 0.25], ["O", "8f", 0.0912, 0.1774, 0.9345], ["O", "8f", 0.1892, 0.3339, 0.6556]], "relaxed_in": "r²SCAN", "starting_structure": "a calculated one from the Open Quantum Materials Database"}, "ground_state": {"method": "r²SCAN", "program": "our DFT code", "energy_above_hull_meV_per_atom": 0, "magnetic_order": "antiferromagnetic"}, "notes_on_the_results": {"notes": ["The remaining notes are on the crystal's structure and ground state.", "Without a U, the gap in r²SCAN of a compound with moments on an open d shell can be several times too narrow.", "The ground state leaves out spin–orbit coupling, which is strong on Ru, and can change or remove the moments, and with them the order and any gap."]}, "run_times": {"this_property": ["Our DFT code, r²SCAN single point with Bader charges (40 atoms, 100 k-points, spin-polarised): 23 s on 16 vCPUs (AMD EPYC)."]}}